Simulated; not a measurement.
{"formula": "BOS", "space_group": "P1", "property": "surface energy and band edges", "of": {"face": "(0 0 1)", "terminations": ["S, with S at 0.15 Å and 2 B at 1.54 Å beneath it as cut", "2 O, with 2 B at 0.53 Å beneath it as cut"]}, "method": {"name": "r²SCAN+rVV10 on a slab", "program": "dft"}, "notes": ["The cut breaks no bond between nearest neighbours.", "The slab's two sides differ, so its energy and stress are their means, and any pair of numbers is in the order of the terminations.", "The slab is bare and stoichiometric. A learned potential (PET-OMat) chose its cut.", "The remaining notes are on the crystal's structure and ground state.", "The gap in r²SCAN+rVV10 is typically 20 to 30% too narrow, by our tests."], "caution": "Some of these results are doubtful; see the notes after them.", "structure": {"cell": {"a": 4.812, "b": 4.706, "c": 5.121, "alpha": 68.97, "beta": 62.82, "gamma": 60.17}, "sites": [["B", "1a", 0, 0, 0], ["B", "1a", 0.4786, 0.0149, 0.0119], ["O", "1a", 0.2384, 0.8828, 0.1325], ["O", "1a", 0.7378, 0.8992, 0.1175], ["S", "1a", 0.0418, 0.3158, 0.6628], ["S", "1a", 0.4351, 0.3567, 0.6954]], "relaxed_in": "r²SCAN+rVV10", "starting_structure": "a calculated one from the Alexandria database", "slab": {"atoms": 36, "thickness_A": 26.9, "surface_cell": {"a": 4.81, "b": 4.71, "gamma": 60.2}}}, "values": {"mean_surface_energy_J_per_m2": null, "ionisation_energy_eV": null, "electron_affinity_eV": null}, "ground_state": {"method": "r²SCAN+rVV10", "program": "dft", "energy_above_hull_meV_per_atom": 86, "magnetic_order": "none"}, "notes_on_the_results": {"notes": ["As cut, the slab has an electric field inside, from a polar cut or from charge that passes between its sides, and it wasn't relaxed. Another termination of this face needn't have one. Such a field tilts a slab's levels, and makes its energy depend on its thickness. So its figures are unreliable, and none is given as a value."], "on_the_method": {"known_error": "None applies, since it gives no value."}}, "run_times": {"this_property": ["The learned potential PET-OMat, first guess at the structure, which DFT may not use (6 atoms): 11 s on 4 vCPUs (AMD EPYC).", "The learned potential PET-OMat, screening and relaxations of candidate slabs, 4 runs (at most 128 atoms): from 52 s (1 face) to 6.0 min (14 faces) on 16 vCPUs (AMD EPYC), summing to 9.8 min.", "r²SCAN+rVV10 single point, 6 runs (cell with vacuum): from 10 s (36 atoms, 20 k-points) to 31 s (42 atoms, 20 k-points) on 16 vCPUs, summing to 93 s.", "r²SCAN+rVV10 single point, 5 runs: from 8 s (6 atoms, 120 k-points) to 46 s (30 atoms, 6 k-points, cell with vacuum) on 4 vCPUs (Intel Xeon), summing to 1.7 min.", "r²SCAN+rVV10 relaxation in a fixed cell, 2 runs (12 k-points, cell with vacuum, 14 steps): 27 s (30 atoms) and 1.8 min (42 atoms) on 16 vCPUs.", "r²SCAN+rVV10 single point with band energies (42 atoms, 20 k-points, bands at 29 k-points, cell with vacuum): 37 s on 16 vCPUs (AMD EPYC).", "r²SCAN+rVV10 single point with band energies, 2 runs (6 atoms, bands at 1 k-point): 8 s (80 k-points) and 11 s (180 k-points) on 4 vCPUs (Intel Xeon).", "HSE06 single point with band energies (6 atoms, 180 k-points, bands at 3 k-points): 9 s on 16 vCPUs (AMD EPYC).", "HSE06 single point (30 atoms, 6 k-points, cell with vacuum): 47 s on 16 vCPUs (Intel Xeon).", "Together these used 4.2 vCPU-hours.", "These runs were for 4 cuts of its faces together."]}}